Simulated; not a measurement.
{"formula": "Sc7Ge2Te2", "space_group": "Imm2", "property": "surface energy and work function", "of": {"face": "(0 1 1)", "terminations": ["Sc, with Sc at 0.18 Å and Te at 0.27 Å beneath it as cut", "Sc, with Sc at 0.43 Å and Te at 0.96 Å beneath it as cut"]}, "method": {"name": "r²SCAN on a slab", "program": "dft", "known_error": "In our r²SCAN tests on four faces of Fe and Ni, work functions were 0.25 to 1.0 eV too low, and Fe's mean surface energy matched measurement; other magnets' are untested."}, "notes": ["The slab was started in the crystal's magnetic order, and no other was tried at the face.", "The surface stress is rough: in our test on one face of a metal, it went from 0.8 to 1.9 N/m with the mesh and the thickness.", "The moments are sizes, for each element's outermost atoms, however deep those lie. Each is within a sphere whose radius is about 0.4 of its atom's shortest bond, so a change in that bond at the face changes the value by that alone.", "The slab's two sides differ, so its energy and stress are their means, and any pair of numbers is in the order of the terminations.", "The slab is bare and stoichiometric. A learned potential (PET-OMat) chose its cut and starting positions, from which r²SCAN relaxed it, with its middle held. A reconstruction may have been missed, and no other thickness was tried.", "The values leave out spin–orbit coupling.", "The remaining notes are on the crystal's structure and ground state.", "r²SCAN can give a metal moments that are too large, or that the real one lacks, and can choose the wrong order."], "values": {"mean_surface_energy_J_per_m2": 0.88, "work_function_eV": [3.07, 2.79], "mean_tensile_surface_stress_averaged_over_directions_N_per_m": 0.8, "outer_atoms_move_out_from_slab_middle_A": [{"Sc": -0.17}, {"Sc": -0.2}], "moment_within_spheres_of_topmost_atoms_μB": [{"Sc": 0.16}, {"Sc": 0.01}], "their_moment_within_spheres_in_the_crystal_μB": [{"Sc": 0.09}, {"Sc": 0.06}]}, "structure": {"cell": {"a": 4.012, "b": 13.912, "c": 8.841}, "sites": [["Sc", "2a", 0, 0, 0], ["Sc", "4d", 0, 0.1297, 0.403], ["Sc", "4d", 0, 0.3171, 0.6139], ["Sc", "4d", 0, 0.3482, 0.2426], ["Ge", "4d", 0, 0.2349, 0.9222], ["Te", "2a", 0, 0, 0.6609], ["Te", "2b", 0, 0.5, 0.7604]], "relaxed_in": "r²SCAN", "starting_structure": "a calculated one from the Alexandria database", "slab": {"atoms": 44, "thickness_A": 14.9, "surface_cell": {"a": 8.02, "b": 8.48, "gamma": 103.7}}}, "ground_state": {"method": "r²SCAN", "program": "dft", "energy_above_hull_meV_per_atom": 41, "magnetic_order": "antiferromagnetic"}, "notes_on_the_results": {"notes": ["The cut breaks 21.2 Sc–Sc (3.25 to 3.63 Å), 9.1 Sc–Te (2.91 to 2.98 Å) and 6.0 Sc–Ge (2.96 to 3.24 Å) bonds per nm², for the two new faces together."]}, "run_times": {"this_property": ["The learned potential PET-OMat, first guess at the structure, which DFT may not use (22 atoms): 8 s on 4 vCPUs (AMD EPYC).", "The learned potential PET-OMat, screening and relaxations of candidate slabs, 4 runs: from 50 s (at most 96 atoms, 1 face) to 5.0 min (at most 96 atoms, 12 faces) on 16 vCPUs (AMD EPYC), summing to 8.3 min.", "r²SCAN relaxation in a fixed cell, 3 runs (spin-polarised, cell with vacuum): from 6.1 min (44 atoms, 20 k-points, 5 steps) to 7.8 min (66 atoms, 15 k-points, 5 steps) on 16 vCPUs (AMD EPYC), summing to 21 min.", "r²SCAN single point, 6 runs (spin-polarised): from 5.2 min (44 atoms, 49 k-points, cell with vacuum) to 12 min (44 atoms, 42 k-points, cell with vacuum) on 16 vCPUs (AMD EPYC), summing to 41 min.", "Together these used 19 vCPU-hours.", "These runs were for 3 cuts of its faces together."]}}